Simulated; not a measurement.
{"formula": "Ti2Al", "space_group": "P6_3/mmc", "property": "Bader charges", "method": {"name": "r²SCAN, with Bader's analysis of the density", "program": "our DFT code", "known_error": "In our tests on over 100 crystals, our DFT code's and VASP's mean charges of an element differed by 0.01 e in the median, and by about 0.3 e at most, in perchlorates, where our DFT code's match a calculation with all the electrons."}, "notes": ["Sites are numbered by element in the order of the structure's list, and are given only where an element's atoms differ by 0.05 e or more.", "A Bader charge is not an oxidation state: in a salt it's usually smaller, and in an alloy it also counts how the atoms share the space.", "Our own script averages the atoms' charges, and gives any maximum of the density on a bond between two like atoms of a non-metal or metalloid to those atoms.", "Electrons between the atoms, as in an electride, count as an atom's unless the density has a maximum there."], "values": {"mean_charges_e": {"Ti": 0.69, "Al": -1.37}, "charges_of_unlike_sites_e": {"Ti1": 0.76, "Ti2": 0.62}, "mean_basin_volumes_Å3": {"Ti": 13.7, "Al": 22.0}}, "structure": {"cell": {"a": 4.543, "c": 5.524}, "sites": [["Ti", "2a", 0, 0, 0], ["Ti", "2c", "1/3", "2/3", 0.25], ["Al", "2d", "1/3", "2/3", 0.75]], "relaxed_in": "r²SCAN", "starting_structure": "a calculated one, made by putting other elements into a structure from the Materials Project or the Crystallography Open Database and relaxing it with the learned potential PET-OMat"}, "ground_state": {"method": "r²SCAN", "program": "our DFT code", "energy_above_hull_meV_per_atom": 5, "magnetic_order": "none"}, "run_times": {"this_property": ["Our DFT code, r²SCAN single point with Bader charges (6 atoms, 1,089 k-points): 14 s on 4 vCPUs (AMD EPYC)."]}}